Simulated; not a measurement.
{"formula": "Ca2Au5Zn4", "space_group": "Immm", "property": "relaxed structure and formation energy", "method": {"name": "r²SCAN", "program": "our DFT code", "known_error": "On alloys and other crystals with few anions or none in our tests, it missed measured formation enthalpies by 0.05 eV per atom and volumes by 1.5% on average. Its competing phases and elements may have used any of our builds. Put on one zero, their energies agreed within 0.13 meV per atom in nine of ten, but about one magnetic run in fifty ended in another state."}, "notes": ["A learned potential took the relaxation's first steps, and DFT finished it. No distortion of lower symmetry was looked for, except any that an order of spins or orbitals brings, so the crystal may be unstable against one.", "The values with spin–orbit coupling rest on a further run, with no atom moved. All the others leave it out. In our tests on six compounds, our DFT code and VASP differed by 0.01 eV per atom on average in the coupling's effect on the formation energy.", "The hull is built from a list of measured and predicted phases of these elements, in the same method. Most of those were relaxed by a learned potential and then loosely by DFT, which in a few left the potential's cell as it was.", "In our tests the cohesive energies of 22 transition metals missed by 0.4 eV per atom on average, and a compound carries its elements' errors in proportion.", "The states at the Fermi level are averaged over about 0.1 eV.", "A label such as Au1 counts that element's sites, in the structure's order.", "The formation energy is relative to fcc Ca, fcc Au and hcp Zn.", "Our list of phases has no other structure of this formula, so none was compared."], "structure": {"cell": {"a": 5.54, "b": 8.315, "c": 9.53}, "sites": [["Ca", "4g", 0, 0.2493, 0], ["Au", "2b", 0, 0.5, 0.5], ["Au", "8m", 0.2489, 0, 0.2846], ["Zn", "8l", 0, 0.2574, 0.3348]], "relaxed_in": "r²SCAN", "before_relaxation": {"source": "a calculated one from the Alexandria database", "space_group": "Immm", "cell": {"a": 5.679, "b": 8.477, "c": 9.371}, "sites": [["Ca", "4g", 0, 0.2441, 0], ["Au", "2b", 0, 0.5, 0.5], ["Au", "8m", 0.2493, 0, 0.2838], ["Zn", "8l", 0, 0.2536, 0.3374]]}}, "values": {"formation_energy_eV_per_atom": -0.442, "energy_above_hull_meV_per_atom": 98, "cohesive_energy_eV_per_atom": 2.91, "band_gap_eV": 0.0, "states_at_fermi_level_per_eV_per_atom": 0.34, "unenhanced_sommerfeld_coefficient_mJ_per_K2_per_mol_of_atoms": 0.8, "density_g_per_cm3": 10.04, "volume_Å3_per_atom": 19.95, "magnetic_order": "none", "formation_energy_with_spin_orbit_eV_per_atom": -0.456, "band_gap_with_spin_orbit_eV": 0.0, "states_at_fermi_level_with_spin_orbit_per_eV_per_atom": 0.33, "dimensions_of_bonding": 3, "is_polar": false, "nearest_neighbours_Å": {"Au–Zn": 2.56, "Ca–Zn": 3.19}, "neighbours": {"Ca": "6 Zn at 3.19 Å and 10 Au (4 at 3.24, 2 at 3.46 and 4 at 3.68 Å)", "Au1": "4 Zn at 2.56 Å, 4 Au at 3.05 Å and 4 Ca at 3.46 Å [distorted icosahedron]", "Au2": "4 Zn (2 at 2.59 and 2 at 2.70 Å), 3 Au (1 at 2.76, 1 at 2.78 and 1 at 3.05 Å) and 4 Ca (2 at 3.24 and 2 at 3.68 Å)", "Zn": "5 Au (1 at 2.56, 2 at 2.59 and 2 at 2.70 Å), 3 Zn (1 at 3.15 and 2 at 3.21 Å) and 3 Ca at 3.19 Å"}, "lowest_mixture_of_other_formulas": [{"formula": "Ca2Au6Zn3", "space_group": "R-3c", "share_of_atoms": 0.5, "formation_energy_eV_per_atom": -0.567, "structure_is_by_analogy": true}, {"formula": "CaAu2Zn2", "space_group": "I4/mmm", "share_of_atoms": 0.341, "formation_energy_eV_per_atom": -0.547, "structure_is_from": "OQMD"}, {"formula": "CaAu2Zn4", "space_group": "P4_2/mnm", "share_of_atoms": 0.159, "formation_energy_eV_per_atom": -0.439, "structure_is_from": "Alexandria"}], "energy_above_that_mixture_meV_per_atom": 98}, "notes_on_the_results": {"notes": ["No lower state came from starting with parallel spins."]}, "run_times": {"relaxation_and_ground_state": ["The learned potential PET-MAD, first guess at the structure, which DFT may not use (11 atoms): 15 s on 4 vCPUs (AMD EPYC).", "Our DFT code, r²SCAN single point, 4 runs (11 atoms): from 17 s (45 k-points, spin-polarised) to 31 s (192 k-points, spin-polarised, light settings) on 4 vCPUs (Intel Xeon), summing to 92 s.", "Our DFT code, r²SCAN single point (11 atoms, 500 k-points): 7 s on 16 vCPUs (AMD EPYC).", "Our DFT code, r²SCAN relaxation (11 atoms, 192 k-points, 5 steps): 21 s on 16 vCPUs (Intel Xeon).", "Our DFT code, r²SCAN single point with band energies (11 atoms, 192 k-points, bands at 182 k-points): 25 s on 16 vCPUs (Intel Xeon).", "Our DFT code, r²SCAN single point with density of states (11 atoms, 108 k-points, 864-point k-mesh for the density of states): 20 s on 16 vCPUs (Intel Xeon).", "Our DFT code, r²SCAN+SOC single point with density of states (11 atoms, 108 k-points, 864-point k-mesh for the density of states): 90 s on 16 vCPUs (Intel Xeon).", "Together these used 51 vCPU-minutes."]}}